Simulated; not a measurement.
{"step": "Mo(cyclo[CCHCHCHCHCH])* → Mo* + cyclo[CCHCHCHCHCH]*", "face": "Mo₃Si(110)", "about": "Part of a network of reactions for the thermal atomic layer deposition of Mo3Si on itself. The slab was cut from the crystal at rev-vdW-DF2's lattice (a = 4.891 Å), and is 6.7 Å thick, with its lowest 44% of atoms held and Si outermost. In rev-vdW-DF2 it had the lowest surface energy of 15 endings of 5 low-index faces that aren't polar, each in its smallest cell, at chemical potentials midway between those of the film's equilibria with its two neighbouring solids. In rev-vdW-DF2's tests of this slab with Cl, CO and an adatom, a finer k-mesh than the energies' moved an energy of adsorption by up to 0.008 eV (0.5%), a wider cell (where the site was the same) by 0.005 eV (0.3%), and more held layers by 0.05 eV (3.1%), where the percentages are of those energies' mean size.", "method": "Plane-wave PAW DFT in our DFT code. rev-vdW-DF2 made the structures and vibrations, from starts that learned potentials proposed, and r²SCAN+rVV10, optB88-vdW and RPBE are single points on those structures. optB88-vdW is close kin to rev-vdW-DF2, so their agreement shows little, and RPBE has no dispersion, so it binds large fragments too weakly. A star marks what is adsorbed. Each fragment is alone in its cell on a clean face, where a film that grows is crowded and rough. Energies are electronic, with no zero-point energy unless they say so. The slab is Mo48Si24, with its lowest 32 atoms held, in a cell of 1.35 nm² by 25 Å, with a dipole correction. Its k-mesh is 2×2 shifted for structures and 3×3 shifted for energies, which are extrapolated from a Gaussian smearing of 0.2 eV. Each energy had a search for lower electronic states. rev-vdW-DF2's also tested for a magnet, and the other methods have spin only where it found one. Wavenumbers are with the slab held still, so by the reduced mass the stretch of a bond to one of its atoms is too low, by up to about half where that atom is much the lighter. Reactants and products are each at their lowest found, and apart, from runs that aren't among those timed here. Atoms count as bonded within 1.22 times the sum of their covalent radii plus 0.1 Å, and hollows of different stacking aren't told apart.", "search": "The learned potential PET-MAD began 64 scans, and refined the lowest, which it also tried at 24 other places. Another learned potential climbed from 32 copies of the lowest tops. DFT tried 4 of the lowest paths, and a lower one may exist. Moves between sites and conformers are taken to be faster than the step. One calculator jumped between all these structures, which is the likely cause of any warning on its trajectory's energy.", "known_errors": ["Against 15 barriers of small molecules on Ru, Rh, Ir and NiAl, derived from measurements (three are those of functionals that match molecular beams, one of them RPBE), the mean absolute error was 0.41 eV (46% of the mean size) in rev-vdW-DF2, 0.50 (55%) in r²SCAN+rVV10, 0.35 (39%) in optB88-vdW and 0.16 (18%) in RPBE. On average rev-vdW-DF2 put the 7 from the gas 0.56 eV (77%) too low, the 5 splittings on the surface 0.29 eV (31%) too low and the 3 recombinations 0.28 eV (22%) too high. In rev-vdW-DF2, 29 differences between them of over 0.2 eV (0.87 on average) were 58% off, and 86% had the right sign. So rev-vdW-DF2 missed our pass mark (0.2 eV and 25%, with differences under 50% off and 85% right in sign). RPBE met it. Trends between faces are barely tested. No measured case had a halogen, a precursor or a large ligand, or was on Mo or a silicide.", "In all 26 whole reactions that were checked against tabulated enthalpies (of metal halides, carbonyls and RuO₄), all four methods put the way from the gaseous precursor to the film too far uphill, by a mean 1.6 to 1.9 eV a molecule (47% to 57% of the mean size). Their spread doesn't show this error, and how it's shared among the steps is unknown.", "A random 162 steps were searched again on PET-MAD alone, about three times as hard and from another seed. In rev-vdW-DF2 its top was over 0.1 eV lower (about 14% of a typical barrier) in 24, and that much higher in 11. Only 10 of the lower ones were converged saddles that lead to the products, and those were at most 0.5 eV lower.", "As a test of the program alone, VASP made r²SCAN+rVV10 single points on the same structures for 1099 steps of smaller fragments without spin. Its barriers differed from our DFT code's by a mean 0.004 eV (0.6% of their mean size), and by at most 0.03."], "outcome": "In DFT a rough band between a minimum of the reactants and one of the products showed no saddle above both, so the top is the highest minimum on it.", "top_above_the_reactants_eV": {"rev-vdW-DF2": 1.56, "r²SCAN+rVV10": 1.7, "optB88-vdW": 1.37, "RPBE": 1.07, "range": "0.63 eV, 44% of their mean size (0.33 eV without RPBE)"}, "reaction_energy_eV": {"rev-vdW-DF2": 1.49, "r²SCAN+rVV10": 1.64, "optB88-vdW": 1.39, "RPBE": 1.49, "range": "0.25 eV, 17% of their mean size (0.25 eV without RPBE)", "signs": "agree"}, "rates": {"about": "By transition-state theory, at kT/h over the highest in free energy of the top and the two sides, with no tunnelling, diffusion or count of equivalent paths. Where two fragments meet, a constant is per site, and is to be multiplied by both coverages. The adsorbate's atoms vibrate harmonically on a rigid slab, with imaginary modes and those under 50 cm⁻¹ raised to that, which understates the entropy of what is loosely bound.", "°C": [200, 300, 400], "forward": {"rev-vdW-DF2_zero_point_change_to_the_top_eV": 0.0, "rev-vdW-DF2_prefactor_over_the_top_at_300_°C_per_s": "4.3e+14", "log10_rate_constant_per_s": {"rev-vdW-DF2": [-2.1, 0.9, 3.1], "r²SCAN+rVV10": [-3.5, -0.2, 2.0], "optB88-vdW": [-0.6, 2.0, 3.9], "RPBE": [-1.6, 1.2, 3.2], "range": [2.9, 2.2, 1.9], "range_without_RPBE": [2.9, 2.2, 1.9]}}, "backward": {"rev-vdW-DF2_zero_point_change_to_the_top_eV": 0.03, "rev-vdW-DF2_prefactor_over_the_top_at_300_°C_per_s": "5.7e+13", "log10_rate_constant_per_s": {"rev-vdW-DF2": [12.6, 12.9, 13.1], "r²SCAN+rVV10": [12.8, 13.0, 13.1], "optB88-vdW": [13.0, 13.1, 13.1], "RPBE": [13.0, 13.1, 13.1], "range": [0.4, 0.2, 0.0], "range_without_RPBE": [0.4, 0.2, 0.0]}}}, "in_rev-vdW-DF2": {"apart": {"Mo(cyclo[CCHCHCHCHCH])*": "Mo to 3 Mo and 2 Si; C to 1 Si", "Mo*": "Mo to 3 Mo and 3 Si", "cyclo[CCHCHCHCHCH]*": "C to 1 Mo and 1 Si; C to 1 Mo (×2)"}, "along_the_path": {"before": {"eV_against_the_top_on_the_structures_mesh": -0.41, "parting_Mo1–C3_Å": 2.38, "bonded": "Mo to 3 Mo and 2 Si; C to 1 Mo and 1 Si; C to 1 Mo"}, "top": {"eV_against_the_top_on_the_structures_mesh": 0.0, "parting_Mo1–C3_Å": 4.96, "bonded": "Mo to 3 Mo and 3 Si; C to 1 Si"}, "after": {"eV_against_the_top_on_the_structures_mesh": 0.0, "parting_Mo1–C3_Å": 4.96, "bonded": "Mo to 3 Mo and 3 Si; C to 1 Si"}}, "at_the_top": {"bonds_to_the_slab_Å": {"Mo1–Mo(s)": [2.37, 2.75, 2.76], "Mo1–Si(s)": [2.54, 2.71, 2.72], "C2–Si(s)": [1.9]}, "own_bonds_Å": {"C2–C3": 1.41, "C3–C5": 1.39, "C5–C7": 1.4, "C7–C9": 1.39, "C2–C11": 1.41, "C9–C11": 1.4}, "bader_charge_e": -0.51, "bader_charges_e": {"Mo1": 0.18, "C2": -0.67, "C3": -0.02, "C5": -0.02, "C7": -0.02, "C9": -0.02, "C11": -0.04}, "work_function_eV": {"clean": 4.7, "with_it": 4.29}, "d_band_centre_of_the_bonded_atoms_when_clean_eV": -0.36, "largest_move_of_a_slab_atom_Å": 0.17, "wavenumbers_cm-1": "35 44 66 85 150 155 200 200 210 388 441 612 651 687 721 828 896 953 973 988 1016 1051 1065 1147 1169 1283 1325 1414 1455 1551 1565 3021 3048 3073 3081 3096", "structure_Å": "Mo1 0.00 0.00 0.80; C2 -4.79 0.96 1.94; C3 -4.17 2.10 2.48; H4 -4.13 3.02 1.89; C5 -3.60 2.08 3.75; H6 -3.12 2.98 4.14; C7 -3.63 0.91 4.51; H8 -3.17 0.89 5.50; C9 -4.26 -0.23 4.00; H10 -4.29 -1.15 4.59; C11 -4.84 -0.20 2.73; H12 -5.34 -1.10 2.35; Mo(s) 0.62 -1.24 -1.57; Mo(s) -1.41 0.19 -1.57; Mo(s) 1.07 1.54 -0.65; Si(s) 2.59 -0.46 0.13; Si(s) -1.32 2.28 0.12; Si(s) -1.42 -1.97 0.07; Si(s) -5.41 0.91 0.14"}}, "notes": ["In RPBE the top lies below the reactants or the products, so the barrier is only the rise to the higher of those."], "run_times": ["a search for a fragment's poses with the learned potential PET-MAD (84 atoms): 822 s on 16 vCPUs (Intel Xeon).", "a search for a step's saddles with the learned potential PET-MAD (84 atoms): 2,964 s on 16 vCPUs (Intel Xeon).", "rev-vdW-DF2 search for a saddle and its ends in our DFT code, with the learned potential PET-MAD choosing the steps, 2 runs (84 atoms): 244 to 2,667 s each on 16 vCPUs (AMD EPYC).", "rev-vdW-DF2 relaxation of a slab in our DFT code (72 atoms): 31 s on 16 vCPUs (AMD EPYC).", "rev-vdW-DF2 single point on a slab in our DFT code, with a search for lower electronic states, 3 runs (72 to 84 atoms): 15 to 727 s each on 16 vCPUs (AMD EPYC).", "r²SCAN+rVV10 single point on a slab in our DFT code, with a search for lower electronic states, 2 runs (72 to 84 atoms): 108 to 350 s each on 16 vCPUs (AMD EPYC, Intel Xeon).", "optB88-vdW single point on a slab in our DFT code, with a search for lower electronic states, 2 runs (72 to 84 atoms): 43 to 187 s each on 16 vCPUs (AMD EPYC, Intel Xeon).", "RPBE single point on a slab in our DFT code, with a search for lower electronic states, 2 runs (72 to 84 atoms): 35 to 43 s each on 16 vCPUs (AMD EPYC).", "searches for saddles and their ends with a learned potential, and not DFT (84 atoms): 31 s on one shared H100.", "rev-vdW-DF2 force constants of an adsorbate by finite differences in our DFT code, 2 runs (84 atoms): 571 to 835 s each on 16 vCPUs (AMD EPYC, Intel Xeon)."]}